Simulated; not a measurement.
{"formula": "Y5In2Bi2", "space_group": "Cmce", "property": "orbital make-up of the electronic states", "method": {"name": "r²SCAN+rVV10, with Löwdin's projections of the states", "program": "our DFT code", "known_error": "In our tests on 61 crystals, our DFT code and VASP agreed within 0.05 eV on a centre and 1 point on a share nine times in ten, but another choice of orbitals often changes a share by 10 to 60% of itself, and typically moves a centre by 0.1 eV, or by 0.3 for an early metal's d and 0.7 for a metal's p."}, "notes": ["Our DFT code projects the states on free atoms' orbitals, made orthogonal by Löwdin's method, and our own script averages over energy, so counts and shares are approximate.", "A shell's centre is the mean energy of the middle 80% of its filled states, over all its element's atoms, and its marks are the means around their 10% and 90% points. Its count includes its share of the bonds, so a formally empty shell has one too.", "Energies are from the Fermi level, and states are counted down to −17 eV. A shell may have gaps between its marks, so its centre is a mean and needn't be a level. Weight in a distant band can pull a mark far out, and the centre too.", "Densities of states are of both spins, and are converged to about 5%, except beside narrow peaks and in dips. Those at the Fermi level are averaged over about 0.1 eV, so beside a steep edge they take in its tail.", "The rest of the states lies in shells that aren't named, such as most elements' outer s, or in no orbital, as between the atoms. Most metals' empty p shells aren't projected on, so their neighbours' counts and shares take in part of that weight.", "The d shell of Y is wide enough to take in part of the neighbours' states, so its weight in the filled states and at the Fermi level can be too high.", "These states are calculated without spin–orbit coupling, which would split Bi 6p and In 5p."], "caution": "The crystal's structure or ground state is in some doubt; see the notes after the results.", "structure": {"cell": {"a": 15.693, "b": 8.171, "c": 8.174}, "sites": [["Y", "4a", 0, 0, 0], ["Y", "16g", 0.1327, 0.1689, 0.333], ["In", "8f", 0, 0.1289, 0.6284], ["Bi", "8d", 0.2053, 0, 0]], "relaxed_in": "r²SCAN+rVV10", "starting_structure": "a calculated one from the Alexandria database"}, "values": {"filled_shells": {"Y 4d": {"electrons_per_atom": 2.0, "centre_eV": -2.06, "lower_mark_eV": null, "upper_mark_eV": -0.6}, "In 5s": {"electrons_per_atom": 1.1, "centre_eV": -5.89, "lower_mark_eV": -7.0, "upper_mark_eV": -3.6}, "In 5p": {"electrons_per_atom": 2.6, "centre_eV": -1.78, "lower_mark_eV": -4.5, "upper_mark_eV": -0.8}, "Bi 6s": {"electrons_per_atom": 1.6, "centre_eV": -11.28, "lower_mark_eV": -11.6, "upper_mark_eV": -10.4}, "Bi 6p": {"electrons_per_atom": 3.8, "centre_eV": -2.81, "lower_mark_eV": -4.0, "upper_mark_eV": -1.4}}, "states_at_the_fermi_level_per_eV_per_atom": 0.4, "mean_states_per_eV_per_atom_in_ranges_from_the_fermi_level": {"−1.5 to 0 eV": 0.61, "−0.3 to 0 eV": 0.27, "0 to 0.3 eV": 0.96, "0 to 1.5 eV": 0.76}, "shares_at_the_fermi_level_percent": {"Y 4d": 88, "In 5p": 4, "Bi 6p": 2, "the rest": 6}, "states_at_the_fermi_level_per_eV_per_atom_of_its_element": {"Y 4d": 0.64, "In 5s": 0.006, "In 5p": 0.079, "Bi 6s": 0.004, "Bi 6p": 0.027}}, "ground_state": {"method": "r²SCAN+rVV10", "program": "our DFT code", "energy_above_hull_meV_per_atom": 0, "magnetic_order": "ferromagnetic", "kind_of_order_is_decided_in_this_method": false}, "notes_on_the_results": {"notes": ["Part of Y 4d lies far down, among the s bands, which pull its lower mark down to −6.1 eV, so that isn't given as a value.", "Within 1.5 eV of the Fermi level the density of states, per eV and atom and averaged over about 0.1 eV, is highest (1.25) at −0.90 eV. It stays above half of that from −1.48 to −0.68 eV. Within 1.5 eV of the Fermi level it is lowest (0.060) at −0.50 eV.", "The remaining notes are on the crystal's structure and ground state.", "The magnetic order is undecided, since a rougher run with opposed spins, which are slight within the atomic spheres, ended near or below parallel spins and wasn't followed up. DFT often gives a metal weak moments that the real one lacks, so this one's may not be real."]}, "run_times": {"this_property": ["Our DFT code, r²SCAN+rVV10 single point with density of states (18 atoms, 5×5×5 k-mesh, 648-point k-mesh for the density of states, spin-polarised): 2.7 min on 16 vCPUs (AMD EPYC)."]}}